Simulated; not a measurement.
{"formula": "Hf3TaN2", "space_group": "Cmcm", "property": "plasma frequency and Fermi velocity", "method": {"name": "r²SCAN", "program": "The DFT code and BoltzTraP2 26.3.1", "known_error": "In our tests on 28 metals, its plasma frequencies missed the measured ones by 13% in the median and were mostly too high, most of all in the magnets Fe and FeSn, at 1.7 and 2.6 times the measured."}, "notes": ["BoltzTraP2 interpolated the bands from 505 irreducible k-points. The sums over the Fermi surface are at 300 K, without spin–orbit coupling. The plasma frequency is Drude's, unscreened. All electrons are taken to have one mean free path λ, which isn't calculated. Correlations that make electrons heavier are left out."], "values": {"plasma_frequency_eV": 4.14, "rms_fermi_velocity_1e5_m_per_s": 5.3, "resistivity_times_mean_free_path_1e-16_ohm_m2": 15.7, "lowest_plasma_frequency_eV": 3.18, "highest_plasma_frequency_eV": 5.55, "resistivity_times_mean_free_path_along_best_axis_1e-16_ohm_m2": 8.78, "resistivity_times_mean_free_path_along_worst_axis_1e-16_ohm_m2": 26.3}, "structure": {"cell": {"a": 7.541, "b": 7.347, "c": 6.418}, "sites": [["Hf", "4c", 0, 0.2067, 0.25], ["Hf", "8e", 0.293, 0, 0], ["Ta", "4c", 0, 0.7975, 0.25], ["N", "4a", 0, 0, 0], ["N", "4c", 0, 0.5056, 0.25]], "relaxed_in": "r²SCAN", "starting_structure": "a calculated one from the Alexandria database"}, "ground_state": {"method": "r²SCAN", "program": "dft", "energy_above_hull_meV_per_atom": 102, "magnetic_order": "none"}, "notes_on_the_results": {"notes": ["The plasma frequency is 5.55 eV along c, 3.26 along b and 3.18 along a, with a root mean square of 4.14. On their own k-mesh, these sums have 0.35 states per eV and atom at the Fermi level.", "The resistivity times λ is 8.78 × 10⁻¹⁶ Ω m² along c, 25.1 along b and 26.3 along a, with a harmonic mean of 15.7."]}, "run_times": {"this_property": ["r²SCAN single point with band energies, 5 runs (12 atoms, 256 k-points): from 12 s (bands at 80 k-points) to 27 s (bands at 320 k-points) on 16 vCPUs (AMD EPYC), summing to 1.8 min.", "BoltzTraP2, band interpolation and Boltzmann transport, 3 runs (12 atoms, 8 bands): from 5 s (80 irreducible k-points) to 5 s (505 irreducible k-points) on 4 vCPUs (AMD EPYC), summing to 15 s.", "Together these used 29 vCPU-minutes."]}}